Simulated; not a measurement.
{"formula": "Fe2Ge", "space_group": "P-62m", "property": "orbital make-up of the electronic states", "method": {"name": "r²SCAN, with Löwdin's projections of the states", "program": "our DFT code", "known_error": "In our tests on 61 crystals, our DFT code and VASP agreed within 0.05 eV on a centre and 1 point on a share nine times in ten, but another choice of orbitals often changes a share by 10 to 60% of itself, and typically moves a centre by 0.1 eV, or by 0.3 for an early metal's d and 0.7 for a metal's p."}, "notes": ["Our DFT code projects the states on free atoms' orbitals, made orthogonal by Löwdin's method, and our own script averages over energy, so counts and shares are approximate.", "A shell's centre is the mean energy of the middle 80% of its filled states, over all its element's atoms, and its marks are the means around their 10% and 90% points. Its count includes its share of the bonds, so a formally empty shell has one too.", "Energies are from the Fermi level, and states are counted down to −12 eV, or −17 for Ge 4s and Ge 4p. A shell may have gaps between its marks, so its centre is a mean and needn't be a level. Weight in a distant band can pull a mark far out, and the centre too.", "Densities of states are of both spins, and are converged to about 5%, except beside narrow peaks and in dips. Those at the Fermi level are averaged over about 0.1 eV, so beside a steep edge they take in its tail.", "The rest of the states lies in shells that aren't named, such as most elements' outer s, or in no orbital, as between the atoms. Most metals' empty p shells aren't projected on, so their neighbours' counts and shares take in part of that weight.", "The remaining notes are on the crystal's structure and ground state.", "r²SCAN puts the magnetic metals Cr, Fe and Co too low in energy beside many of their compounds, so one that has been made can seem unstable, most of all where that element is among its competing phases.", "r²SCAN can give a metal moments that are too large, or that the real one lacks, and can choose the wrong order."], "caution": "The crystal's structure or ground state is in some doubt; see the notes after the results.", "structure": {"cell": {"a": 6.528, "c": 3.047}, "sites": [["Fe", "3f", 0.3892, 0, 0], ["Fe", "3g", 0.7268, 0, 0.5], ["Ge", "1a", 0, 0, 0], ["Ge", "2d", "1/3", "2/3", 0.5]], "relaxed_in": "r²SCAN", "starting_structure": "a calculated one from the Open Quantum Materials Database"}, "values": {"filled_shells": {"Fe 3d": {"electrons_per_atom": 6.9, "centre_eV": -2.81, "lower_mark_eV": -4.9, "upper_mark_eV": -0.9}, "Ge 4s": {"electrons_per_atom": 1.4, "centre_eV": -10.16, "lower_mark_eV": -12.0, "upper_mark_eV": -5.0}, "Ge 4p": {"electrons_per_atom": 3.2, "centre_eV": -4.69, "lower_mark_eV": -7.3, "upper_mark_eV": -1.9}}, "states_at_the_fermi_level_per_eV_per_atom": 0.4, "mean_states_per_eV_per_atom_in_ranges_from_the_fermi_level": {"−1.5 to 0 eV": 0.6, "−0.3 to 0 eV": 0.52, "0 to 0.3 eV": 0.44, "0 to 1.5 eV": 0.93}, "shares_at_the_fermi_level_percent": {"Fe 3d": 84, "Ge 4p": 10, "Ge 4s": 2, "the rest": 4}, "states_at_the_fermi_level_per_eV_per_atom_of_its_element": {"Fe 3d": 0.5, "Ge 4s": 0.021, "Ge 4p": 0.12}}, "ground_state": {"method": "r²SCAN", "program": "our DFT code", "energy_above_hull_meV_per_atom": 107, "magnetic_order": "ferromagnetic"}, "notes_on_the_results": {"notes": ["Within 1.5 eV of the Fermi level the density of states, per eV and atom and averaged over about 0.1 eV, is highest (1.48) at +1.10 eV. Within 1.5 eV of the Fermi level it is lowest (0.37) at +0.10 eV.", "The remaining notes are on the crystal's structure and ground state.", "Another structure of this formula, one built by analogy with a form of Ni₂Ge, in space group Pnma, lies 25 meV per atom below the crystal."]}, "run_times": {"this_property": ["Our DFT code, r²SCAN single point with density of states (9 atoms, 588 k-points, 3,168-point k-mesh for the density of states, spin-polarised): 54 s on 16 vCPUs (AMD EPYC)."]}}